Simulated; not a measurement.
{"material": "amorphous Si₀.₇Ti₀.₃O₁.₂₂N₀.₅₂ on GaN", "family": "amorphous insulators on GaN and silicon carbide", "design": {"channel": "GaN", "host": "Si", "guest": "Ti", "share": 0.3, "nitrogen": 0.3}, "what": "one periodic stack of amorphous Si₀.₇Ti₀.₃O₁.₂₂N₀.₅₂ and GaN(0001), with two interfaces", "formula": "Ga120Ti14H18N146O62Si32", "method": "Quenched from the melt with the learned potential PET-MAD, and partly relaxed in r²SCAN with the channel's inner planes held. The barriers use this stack's line-up, HSE06 edges for the channel, and dielectric-dependent PBE0 edges for the vibrating glass. The channel is two mirrored halves, whose backs are capped with hydrogen and face each other across a gap.", "check_against_measurements": {"summary": "Barriers for holes were compared with 18 photoemission values from three groups, mostly of simple oxides on GaN. A change of insulator within one group's values was 0.63 eV off, against 1.03 eV for predicting no change, but among the metal oxides alone it was hardly better than predicting no change. Barriers for electrons failed the same check (1.6 eV off, no better than no change), and oxynitrides, the interface's own dipole and the other properties are unchecked.", "properties": {"barrier for holes": {"bar": "missed, with an error in a change of 0.63 eV, where 0.5 was allowed and predicting no change gives 1.03", "least_change_taken_as_resolved": "0.65 eV"}}, "failed": {"barrier for electrons": "an error in a change of 1.63 eV, against a bar of 0.50 and 1.60 for predicting no change"}}, "known_limit": "Against 12 measured cases on GaN and SiC, ten of this method's conduction edges were within about 0.8 eV, as often high as low. MgO's was about 3 eV too low, and that of an oxide of Al and Ti 1.5 eV too high. So a change in the barrier for electrons between insulators was no better than predicting none.", "caveats": ["By our own rule, a cell is partly crystallised if its cations' strongest Bragg peak is over half a perfect crystal's. Glassy ones have 0.15 to 0.4 of it, and some lie between.", "The hybrid's gaps of these glasses can miss those of real films by about 2 eV either way. Silica's is 9.9 eV against a measured 8.9 (Afanas'ev and Stesmans, 2000), and MgO's barriers on GaN are 2.3 eV for holes and 0.1 for electrons, against a measured 1.2 and 2.8 (Supardan and colleagues, 2019)."], "against_photoemission": "This very pair wasn't compared. In the check's SiO₂ on GaN, the barrier for holes is within 0.1 eV of the median of 2 series of measurements (whose values span 1.2 eV). Nitrogen moves the valence edge, and this design may miss by another amount.", "quench_ps": 13.8, "partly_crystallised": false, "strongest_bragg_peak_of_the_cations": 0.224, "barriers_ev": {"electrons": 2.232, "holes": -0.349}, "r2scan_gap_at_one_k_point_ev": 0.089, "largest_force_left_ev_angstrom": 0.036, "structure_from_learned_potential": {"lattice_angstrom": [[9.567, 5.524, 0.0], [-9.567, 5.524, 0.0], [0.0, 0.0, 47.899]], "sites_fractional": [["Ga", 0.9984, 0.4945, 0.5849], ["Ga", 0.177, 0.8422, 0.5863], ["Ga", 0.0042, 0.0041, 0.5791], ["Ga", 0.172, 0.3362, 0.584], ["Ga", 0.3303, 0.6663, 0.583], ["Ga", 0.3454, 0.175, 0.59], ["Ga", 0.5017, 0.512, 0.5864], ["Ga", 0.6638, 0.8416, 0.5873], ["Ga", 0.5012, 0.0025, 0.5855], ["Ga", 0.6677, 0.3324, 0.5871], ["Ga", 0.8292, 0.6725, 0.5859], ["Ga", 0.8333, 0.168, 0.5853], ["N", 0.1609, 0.6669, 0.5722], ["N", 0.3377, 0.0077, 0.5715], ["N", 0.1741, 0.1674, 0.573], ["N", 0.3352, 0.5031, 0.5701], ["N", 0.4981, 0.8339, 0.5718], ["N", 0.5063, 0.3446, 0.5742], ["N", 0.6694, 0.6774, 0.5723], ["N", 0.8352, 0.0029, 0.5729], ["N", 0.6697, 0.1695, 0.5718], ["N", 0.8331, 0.5054, 0.5742], ["N", 0.0021, 0.8343, 0.5742], ["N", 0.001, 0.3289, 0.5714], ["Ga", 0.1658, 0.6667, 0.5314], ["Ga", 0.3345, 0.0018, 0.5317], ["Ga", 0.1706, 0.1686, 0.5312], ["Ga", 0.3344, 0.5007, 0.5305], ["Ga", 0.4999, 0.8337, 0.5313], ["Ga", 0.5005, 0.3346, 0.5327], ["Ga", 0.6661, 0.6676, 0.5316], ["Ga", 0.8316, 0.0001, 0.5309], ["Ga", 0.6665, 0.1671, 0.5313], ["Ga", 0.8326, 0.5001, 0.5321], ["Ga", 0.0006, 0.8315, 0.5312], ["Ga", 0.0001, 0.3324, 0.531], ["N", 0.0, 0.5, 0.5182], ["N", 0.1667, 0.8333, 0.5182], ["N", 0.0, 0.0, 0.5182], ["N", 0.1667, 0.3333, 0.5182], ["N", 0.3333, 0.6667, 0.5182], ["N", 0.3333, 0.1667, 0.5182], ["N", 0.5, 0.5, 0.5182], ["N", 0.6667, 0.8333, 0.5182], ["N", 0.5, 0.0, 0.5182], ["N", 0.6667, 0.3333, 0.5182], ["N", 0.8333, 0.6667, 0.5182], ["N", 0.8333, 0.1667, 0.5182], ["Ga", 0.0, 0.5, 0.4773], ["Ga", 0.1667, 0.8333, 0.4773], ["Ga", 0.0, 0.0, 0.4773], ["Ga", 0.1667, 0.3333, 0.4773], ["Ga", 0.3333, 0.6667, 0.4773], ["Ga", 0.3333, 0.1667, 0.4773], ["Ga", 0.5, 0.5, 0.4773], ["Ga", 0.6667, 0.8333, 0.4773], ["Ga", 0.5, 0.0, 0.4773], ["Ga", 0.6667, 0.3333, 0.4773], ["Ga", 0.8333, 0.6667, 0.4773], ["Ga", 0.8333, 0.1667, 0.4773], ["N", 0.1667, 0.6667, 0.464], ["N", 0.3333, 1.0, 0.464], ["N", 0.1667, 0.1667, 0.464], ["N", 0.3333, 0.5, 0.464], ["N", 0.5, 0.8333, 0.464], ["N", 0.5, 0.3333, 0.464], ["N", 0.6667, 0.6667, 0.464], ["N", 0.8333, 1.0, 0.464], ["N", 0.6667, 0.1667, 0.464], ["N", 0.8333, 0.5, 0.464], ["N", 0.0, 0.8333, 0.464], ["N", 1.0, 0.3333, 0.464], ["Ga", 0.1667, 0.6667, 0.4231], ["Ga", 0.3333, 1.0, 0.4231], ["Ga", 0.1667, 0.1667, 0.4231], ["Ga", 0.3333, 0.5, 0.4231], ["Ga", 0.5, 0.8333, 0.4231], ["Ga", 0.5, 0.3333, 0.4231], ["Ga", 0.6667, 0.6667, 0.4231], ["Ga", 0.8333, 1.0, 0.4231], ["Ga", 0.6667, 0.1667, 0.4231], ["Ga", 0.8333, 0.5, 0.4231], ["Ga", 0.0, 0.8333, 0.4231], ["Ga", 1.0, 0.3333, 0.4231], ["N", 0.0, 0.5, 0.4097], ["N", 0.1667, 0.8333, 0.4097], ["N", 0.0, 0.0, 0.4097], ["N", 0.1667, 0.3333, 0.4097], ["N", 0.3333, 0.6667, 0.4097], ["N", 0.3333, 0.1667, 0.4097], ["N", 0.5, 0.5, 0.4097], ["N", 0.6667, 0.8333, 0.4097], ["N", 0.5, 0.0, 0.4097], ["N", 0.6667, 0.3333, 0.4097], ["N", 0.8333, 0.6667, 0.4097], ["N", 0.8333, 0.1667, 0.4097], ["Ga", 0.0, 0.5, 0.3689], ["Ga", 0.1667, 0.8333, 0.3689], ["Ga", 0.0, 0.0, 0.3689], ["Ga", 0.1667, 0.3333, 0.3689], ["Ga", 0.3333, 0.6667, 0.3689], ["Ga", 0.3333, 0.1667, 0.3689], ["Ga", 0.5, 0.5, 0.3689], ["Ga", 0.6667, 0.8333, 0.3689], ["Ga", 0.5, 0.0, 0.3689], ["Ga", 0.6667, 0.3333, 0.3689], ["Ga", 0.8333, 0.6667, 0.3689], ["Ga", 0.8333, 0.1667, 0.3689], ["N", 0.1667, 0.6667, 0.3555], ["N", 0.3333, 1.0, 0.3555], ["N", 0.1667, 0.1667, 0.3555], ["N", 0.3333, 0.5, 0.3555], ["N", 0.5, 0.8333, 0.3555], ["N", 0.5, 0.3333, 0.3555], ["N", 0.6667, 0.6667, 0.3555], ["N", 0.8333, 1.0, 0.3555], ["N", 0.6667, 0.1667, 0.3555], ["N", 0.8333, 0.5, 0.3555], ["N", 0.0, 0.8333, 0.3555], ["N", 1.0, 0.3333, 0.3555], ["H", 0.3333, 1.0, 0.3342], ["H", 0.1667, 0.1667, 0.3342], ["H", 0.3333, 0.5, 0.3342], ["H", 0.5, 0.8333, 0.3342], ["H", 0.6667, 0.6667, 0.3342], ["H", 0.6667, 0.1667, 0.3342], ["H", 0.8333, 0.5, 0.3342], ["H", 0.0, 0.8333, 0.3342], ["H", 1.0, 0.3333, 0.3342], ["Ga", 0.0036, 0.4981, 0.9982], ["Ga", 0.166, 0.8312, 0.0011], ["Ga", 0.995, 0.0018, 0.0001], ["Ga", 0.1714, 0.3343, 0.0], ["Ga", 0.3373, 0.6621, 0.9961], ["Ga", 0.3196, 0.1546, 0.0012], ["Ga", 0.5081, 0.4943, 0.0005], ["Ga", 0.6621, 0.8251, 0.0037], ["Ga", 0.497, 0.9927, 0.0006], ["Ga", 0.654, 0.3214, 0.0037], ["Ga", 0.8376, 0.6708, 0.0007], ["Ga", 0.8355, 0.1719, 0.0022], ["N", 0.1706, 0.6643, 0.012], ["N", 0.3322, 0.995, 0.0143], ["N", 0.1589, 0.1631, 0.0144], ["N", 0.3414, 0.5016, 0.0119], ["N", 0.4959, 0.8271, 0.0136], ["N", 0.4886, 0.322, 0.0148], ["N", 0.6697, 0.6639, 0.0156], ["N", 0.8289, 0.9977, 0.0128], ["N", 0.6626, 0.1608, 0.0146], ["N", 0.8308, 0.4955, 0.0112], ["N", 0.0035, 0.8389, 0.0141], ["N", 0.0073, 0.3376, 0.0143], ["Ga", 0.1679, 0.666, 0.0534], ["Ga", 0.3333, 0.9995, 0.0547], ["Ga", 0.1657, 0.1664, 0.0547], ["Ga", 0.3347, 0.5012, 0.0534], ["Ga", 0.4981, 0.8319, 0.0544], ["Ga", 0.4978, 0.3323, 0.0552], ["Ga", 0.667, 0.6658, 0.0554], ["Ga", 0.8335, 0.9999, 0.0546], ["Ga", 0.6658, 0.1652, 0.0551], ["Ga", 0.8342, 0.5001, 0.0537], ["Ga", 0.001, 0.8347, 0.0547], ["Ga", 0.0021, 0.335, 0.0545], ["N", 0.0, 0.5, 0.0676], ["N", 0.1667, 0.8333, 0.0676], ["N", 0.0, 0.0, 0.0676], ["N", 0.1667, 0.3333, 0.0676], ["N", 0.3333, 0.6667, 0.0676], ["N", 0.3333, 0.1667, 0.0676], ["N", 0.5, 0.5, 0.0676], ["N", 0.6667, 0.8333, 0.0676], ["N", 0.5, 0.0, 0.0676], ["N", 0.6667, 0.3333, 0.0676], ["N", 0.8333, 0.6667, 0.0676], ["N", 0.8333, 0.1667, 0.0676], ["Ga", 0.0, 0.5, 0.1084], ["Ga", 0.1667, 0.8333, 0.1084], ["Ga", 0.0, 0.0, 0.1084], ["Ga", 0.1667, 0.3333, 0.1084], ["Ga", 0.3333, 0.6667, 0.1084], ["Ga", 0.3333, 0.1667, 0.1084], ["Ga", 0.5, 0.5, 0.1084], ["Ga", 0.6667, 0.8333, 0.1084], ["Ga", 0.5, 0.0, 0.1084], ["Ga", 0.6667, 0.3333, 0.1084], ["Ga", 0.8333, 0.6667, 0.1084], ["Ga", 0.8333, 0.1667, 0.1084], ["N", 0.1667, 0.6667, 0.1218], ["N", 0.3333, 1.0, 0.1218], ["N", 0.1667, 0.1667, 0.1218], ["N", 0.3333, 0.5, 0.1218], ["N", 0.5, 0.8333, 0.1218], ["N", 0.5, 0.3333, 0.1218], ["N", 0.6667, 0.6667, 0.1218], ["N", 0.8333, 1.0, 0.1218], ["N", 0.6667, 0.1667, 0.1218], ["N", 0.8333, 0.5, 0.1218], ["N", 0.0, 0.8333, 0.1218], ["N", 1.0, 0.3333, 0.1218], ["Ga", 0.1667, 0.6667, 0.1627], ["Ga", 0.3333, 1.0, 0.1627], ["Ga", 0.1667, 0.1667, 0.1627], ["Ga", 0.3333, 0.5, 0.1627], ["Ga", 0.5, 0.8333, 0.1627], ["Ga", 0.5, 0.3333, 0.1627], ["Ga", 0.6667, 0.6667, 0.1627], ["Ga", 0.8333, 1.0, 0.1627], ["Ga", 0.6667, 0.1667, 0.1627], ["Ga", 0.8333, 0.5, 0.1627], ["Ga", 0.0, 0.8333, 0.1627], ["Ga", 1.0, 0.3333, 0.1627], ["N", 0.0, 0.5, 0.176], ["N", 0.1667, 0.8333, 0.176], ["N", 0.0, 0.0, 0.176], ["N", 0.1667, 0.3333, 0.176], ["N", 0.3333, 0.6667, 0.176], ["N", 0.3333, 0.1667, 0.176], ["N", 0.5, 0.5, 0.176], ["N", 0.6667, 0.8333, 0.176], ["N", 0.5, 0.0, 0.176], ["N", 0.6667, 0.3333, 0.176], ["N", 0.8333, 0.6667, 0.176], ["N", 0.8333, 0.1667, 0.176], ["Ga", 0.0, 0.5, 0.2169], ["Ga", 0.1667, 0.8333, 0.2169], ["Ga", 0.0, 0.0, 0.2169], ["Ga", 0.1667, 0.3333, 0.2169], ["Ga", 0.3333, 0.6667, 0.2169], ["Ga", 0.3333, 0.1667, 0.2169], ["Ga", 0.5, 0.5, 0.2169], ["Ga", 0.6667, 0.8333, 0.2169], ["Ga", 0.5, 0.0, 0.2169], ["Ga", 0.6667, 0.3333, 0.2169], ["Ga", 0.8333, 0.6667, 0.2169], ["Ga", 0.8333, 0.1667, 0.2169], ["N", 0.1667, 0.6667, 0.2303], ["N", 0.3333, 1.0, 0.2303], ["N", 0.1667, 0.1667, 0.2303], ["N", 0.3333, 0.5, 0.2303], ["N", 0.5, 0.8333, 0.2303], ["N", 0.5, 0.3333, 0.2303], ["N", 0.6667, 0.6667, 0.2303], ["N", 0.8333, 1.0, 0.2303], ["N", 0.6667, 0.1667, 0.2303], ["N", 0.8333, 0.5, 0.2303], ["N", 0.0, 0.8333, 0.2303], ["N", 1.0, 0.3333, 0.2303], ["H", 0.3333, 1.0, 0.2515], ["H", 0.1667, 0.1667, 0.2515], ["H", 0.3333, 0.5, 0.2515], ["H", 0.5, 0.8333, 0.2515], ["H", 0.6667, 0.6667, 0.2515], ["H", 0.6667, 0.1667, 0.2515], ["H", 0.8333, 0.5, 0.2515], ["H", 0.0, 0.8333, 0.2515], ["H", 1.0, 0.3333, 0.2515], ["O", 0.4354, 0.3829, 0.6685], ["Si", 0.8018, 0.23, 0.8853], ["Si", 0.8432, 0.3191, 0.6372], ["O", 0.0859, 0.5577, 0.6933], ["N", 0.0025, 0.0592, 0.9498], ["O", 0.9869, 0.3221, 0.7173], ["O", 0.2905, 0.4962, 0.6666], ["O", 0.0924, 0.6068, 0.8114], ["O", 0.641, 0.5359, 0.7075], ["O", 0.3024, 0.7266, 0.8628], ["O", 0.5734, 0.3499, 0.7428], ["N", 0.4043, 0.221, 0.8725], ["O", 0.8547, 0.3708, 0.8659], ["O", 0.6159, 0.4046, 0.8038], ["O", 0.9308, 0.8112, 0.9089], ["N", 0.4722, 0.7898, 0.9046], ["Ti", 0.7564, 0.995, 0.8375], ["N", 0.8992, 0.2574, 0.9154], ["O", 0.7635, 0.1112, 0.8118], ["Si", 0.0349, 0.6879, 0.8295], ["Ti", 0.0106, 0.8705, 0.9432], ["N", 0.2283, 0.8612, 0.6245], ["O", 0.1172, 0.11, 0.8214], ["Si", 0.8678, 0.5217, 0.8649], ["O", 0.644, 0.1973, 0.8928], ["Si", 0.4767, 0.1277, 0.886], ["Ti", 0.5126, 0.0717, 0.6969], ["O", 0.3627, 0.3856, 0.7228], ["O", 0.8123, 0.1092, 0.8683], ["O", 0.9817, 0.6454, 0.6412], ["O", 0.2661, 0.7876, 0.7201], ["Si", 0.0136, 0.9468, 0.8143], ["O", 0.27, 0.8812, 0.7713], ["Si", 0.3743, 0.013, 0.6375], ["O", 0.079, 0.8478, 0.8238], ["O", 0.5793, 0.1379, 0.783], ["Si", 0.2537, 0.6683, 0.6991], ["Si", 0.4285, 0.3528, 0.75], ["O", 0.1807, 0.5616, 0.9055], ["N", 0.3078, 0.1974, 0.7643], ["Si", 0.6462, 0.0007, 0.6411], ["O", 0.2757, 0.613, 0.6205], ["O", 0.4039, 0.0751, 0.9169], ["N", 0.8338, 0.6418, 0.778], ["Si", 0.46, 0.8492, 0.871], ["N", 0.8416, 0.3806, 0.7909], ["Ti", 0.3167, 0.1905, 0.8331], ["N", 0.5861, 0.2667, 0.6892], ["Si", 0.7822, 0.6872, 0.8966], ["O", 0.7871, 0.7092, 0.6268], ["O", 0.7037, 0.3188, 0.6253], ["O", 0.58, 0.8678, 0.8495], ["Si", 0.7813, 0.4941, 0.7967], ["N", 0.2659, 0.0938, 0.9623], ["O", 0.7907, 0.5454, 0.8915], ["O", 0.7249, 0.9767, 0.9318], ["N", 0.8547, 0.7541, 0.9637], ["Si", 0.1756, 0.7698, 0.7477], ["O", 0.4719, 0.4817, 0.7723], ["Si", 0.3215, 0.4984, 0.6339], ["O", 0.3846, 0.4648, 0.8965], ["N", 0.8493, 0.2084, 0.9648], ["Si", 0.8722, 0.1159, 0.939], ["O", 0.0045, 0.9561, 0.7802], ["Ti", 0.3589, 0.5973, 0.9152], ["Si", 0.8445, 0.6403, 0.6517], ["O", 0.2364, 0.2152, 0.9151], ["O", 0.1745, 0.7743, 0.9111], ["O", 0.87, 0.3384, 0.6701], ["Si", 0.9406, 0.415, 0.6996], ["O", 0.3696, 0.0134, 0.6715], ["O", 0.6086, 0.6263, 0.8185], ["Si", 0.7445, 0.1963, 0.7838], ["O", 0.9844, 0.4315, 0.6215], ["O", 0.7252, 0.7084, 0.8677], ["N", 0.7996, 0.1537, 0.7557], ["N", 0.3965, 0.1719, 0.6272], ["Si", 0.6843, 0.674, 0.9531], ["O", 0.6129, 0.7641, 0.9654], ["Si", 0.6123, 0.3831, 0.9457], ["Ti", 0.4179, 0.5028, 0.6934], ["Ti", 0.1288, 0.1672, 0.7721], ["O", 0.2183, 0.3234, 0.9633], ["N", 0.8501, 0.8799, 0.8279], ["O", 0.6253, 0.7003, 0.6742], ["Ti", 0.901, 0.7904, 0.7555], ["O", 0.7051, 0.4966, 0.6562], ["O", 0.4608, 0.0616, 0.7314], ["Si", 0.8848, 0.3496, 0.9441], ["N", 0.841, 0.5908, 0.8322], ["Si", 0.1745, 0.682, 0.8846], ["O", 0.3625, 0.6228, 0.7102], ["O", 0.0318, 0.1276, 0.7395], ["Si", 0.185, 0.1812, 0.9472], ["N", 0.604, 0.5073, 0.9657], ["O", 0.6352, 0.0193, 0.6741], ["O", 0.4437, 0.9865, 0.8699], ["Si", 0.5138, 0.4722, 0.8042], ["O", 0.7826, 0.7892, 0.7262], ["N", 0.5121, 0.9998, 0.6244], ["Ti", 0.0424, 0.4701, 0.7828], ["O", 0.8746, 0.7345, 0.6797], ["N", 0.0217, 0.5, 0.9579], ["O", 0.5404, 0.2361, 0.9641], ["Si", 0.7562, 0.7044, 0.8345], ["Si", 0.9622, 0.2278, 0.745], ["O", 0.125, 0.7984, 0.9623], ["O", 0.2232, 0.3477, 0.6202], ["Si", 0.6593, 0.3952, 0.7133], ["Si", 0.3843, 0.316, 0.8985], ["O", 0.8264, 0.4457, 0.7155], ["Ti", 0.5389, 0.3169, 0.6546], ["O", 0.8041, 0.1541, 0.6274], ["N", 0.0388, 0.6462, 0.8641], ["N", 0.4955, 0.57, 0.6241], ["Ti", 0.1663, 0.668, 0.9433], ["O", 0.6653, 0.6655, 0.9196], ["O", 0.292, 0.7462, 0.6686], ["N", 0.0783, 0.3214, 0.7742], ["O", 0.5203, 0.356, 0.9185], ["N", 0.4645, 0.9695, 0.961], ["Si", 0.4093, 0.0824, 0.9499], ["Si", 0.6358, 0.7104, 0.639], ["Ti", 0.5352, 0.8659, 0.9411], ["O", 0.3812, 0.3767, 0.8232], ["N", 0.6697, 0.8683, 0.6276], ["O", 0.0482, 0.7963, 0.7391], ["O", 0.7656, 0.3992, 0.9411], ["N", 0.366, 0.0981, 0.8122], ["Ti", 0.3979, 0.0728, 0.7732], ["Si", 0.7385, 0.7, 0.6983], ["O", 0.1067, 0.6038, 0.7564], ["Ti", 0.1714, 0.6905, 0.6407], ["N", 0.3405, 0.6659, 0.9535]]}, "structure_after_r2scan": {"lattice_angstrom": [[9.567, 5.524, 0.0], [-9.567, 5.524, 0.0], [0.0, 0.0, 47.899]], "sites_fractional": [["Ga", 0.9976, 0.4935, 0.5856], ["Ga", 0.176, 0.8403, 0.5872], ["Ga", 0.0033, 0.003, 0.5798], ["Ga", 0.1709, 0.3353, 0.5842], ["Ga", 0.3295, 0.6649, 0.5838], ["Ga", 0.3449, 0.1732, 0.5898], ["Ga", 0.5005, 0.5108, 0.5864], ["Ga", 0.6635, 0.8396, 0.5872], ["Ga", 0.5009, 0.0008, 0.5857], ["Ga", 0.6665, 0.3299, 0.5876], ["Ga", 0.8283, 0.6707, 0.5862], ["Ga", 0.8334, 0.1675, 0.5858], ["N", 0.1605, 0.6657, 0.5725], ["N", 0.3367, 0.0049, 0.5716], ["N", 0.1732, 0.1665, 0.5729], ["N", 0.3341, 0.5024, 0.5701], ["N", 0.4974, 0.8319, 0.5718], ["N", 0.5065, 0.3437, 0.5739], ["N", 0.6691, 0.6761, 0.5721], ["N", 0.8348, 0.0025, 0.5727], ["N", 0.6696, 0.1682, 0.5717], ["N", 0.8323, 0.5036, 0.5742], ["N", 0.0016, 0.8333, 0.5742], ["N", 0.0005, 0.328, 0.5712], ["Ga", 0.1657, 0.6665, 0.5319], ["Ga", 0.3342, 0.0012, 0.532], ["Ga", 0.1703, 0.1684, 0.5315], ["Ga", 0.3342, 0.5008, 0.5307], ["Ga", 0.4994, 0.8332, 0.5316], ["Ga", 0.5009, 0.3348, 0.5329], ["Ga", 0.6661, 0.6675, 0.5318], ["Ga", 0.8317, 0.0003, 0.5312], ["Ga", 0.6665, 0.167, 0.5316], ["Ga", 0.8325, 0.4998, 0.5325], ["Ga", 0.0006, 0.8314, 0.5317], ["Ga", 0.0, 0.3324, 0.5312], ["N", 0.0, 0.5, 0.5182], ["N", 0.1667, 0.8333, 0.5182], ["N", 0.0, 0.0, 0.5182], ["N", 0.1667, 0.3333, 0.5182], ["N", 0.3333, 0.6667, 0.5182], ["N", 0.3333, 0.1667, 0.5182], ["N", 0.5, 0.5, 0.5182], ["N", 0.6667, 0.8333, 0.5182], ["N", 0.5, 0.0, 0.5182], ["N", 0.6667, 0.3333, 0.5182], ["N", 0.8333, 0.6667, 0.5182], ["N", 0.8333, 0.1667, 0.5182], ["Ga", 0.0, 0.5, 0.4773], ["Ga", 0.1667, 0.8333, 0.4773], ["Ga", 0.0, 0.0, 0.4773], ["Ga", 0.1667, 0.3333, 0.4773], ["Ga", 0.3333, 0.6667, 0.4773], ["Ga", 0.3333, 0.1667, 0.4773], ["Ga", 0.5, 0.5, 0.4773], ["Ga", 0.6667, 0.8333, 0.4773], ["Ga", 0.5, 0.0, 0.4773], ["Ga", 0.6667, 0.3333, 0.4773], ["Ga", 0.8333, 0.6667, 0.4773], ["Ga", 0.8333, 0.1667, 0.4773], ["N", 0.1667, 0.6667, 0.464], ["N", 0.3333, 1.0, 0.464], ["N", 0.1667, 0.1667, 0.464], ["N", 0.3333, 0.5, 0.464], ["N", 0.5, 0.8333, 0.464], ["N", 0.5, 0.3333, 0.464], ["N", 0.6667, 0.6667, 0.464], ["N", 0.8333, 1.0, 0.464], ["N", 0.6667, 0.1667, 0.464], ["N", 0.8333, 0.5, 0.464], ["N", 0.0, 0.8333, 0.464], ["N", 1.0, 0.3333, 0.464], ["Ga", 0.1667, 0.6667, 0.4231], ["Ga", 0.3333, 1.0, 0.4231], ["Ga", 0.1667, 0.1667, 0.4231], ["Ga", 0.3333, 0.5, 0.4231], ["Ga", 0.5, 0.8333, 0.4231], ["Ga", 0.5, 0.3333, 0.4231], ["Ga", 0.6667, 0.6667, 0.4231], ["Ga", 0.8333, 1.0, 0.4231], ["Ga", 0.6667, 0.1667, 0.4231], ["Ga", 0.8333, 0.5, 0.4231], ["Ga", 0.0, 0.8333, 0.4231], ["Ga", 1.0, 0.3333, 0.4231], ["N", 0.0, 0.5, 0.4097], ["N", 0.1667, 0.8333, 0.4097], ["N", 0.0, 0.0, 0.4097], ["N", 0.1667, 0.3333, 0.4097], ["N", 0.3333, 0.6667, 0.4097], ["N", 0.3333, 0.1667, 0.4097], ["N", 0.5, 0.5, 0.4097], ["N", 0.6667, 0.8333, 0.4097], ["N", 0.5, 0.0, 0.4097], ["N", 0.6667, 0.3333, 0.4097], ["N", 0.8333, 0.6667, 0.4097], ["N", 0.8333, 0.1667, 0.4097], ["Ga", 0.0, 0.5, 0.3689], ["Ga", 0.1667, 0.8333, 0.3689], ["Ga", 0.0, 0.0, 0.3689], ["Ga", 0.1667, 0.3333, 0.3689], ["Ga", 0.3333, 0.6667, 0.3689], ["Ga", 0.3333, 0.1667, 0.3689], ["Ga", 0.5, 0.5, 0.3689], ["Ga", 0.6667, 0.8333, 0.3689], ["Ga", 0.5, 0.0, 0.3689], ["Ga", 0.6667, 0.3333, 0.3689], ["Ga", 0.8333, 0.6667, 0.3689], ["Ga", 0.8333, 0.1667, 0.3689], ["N", 0.1667, 0.6667, 0.3555], ["N", 0.3333, 1.0, 0.3555], ["N", 0.1667, 0.1667, 0.3555], ["N", 0.3333, 0.5, 0.3555], ["N", 0.5, 0.8333, 0.3555], ["N", 0.5, 0.3333, 0.3555], ["N", 0.6667, 0.6667, 0.3555], ["N", 0.8333, 1.0, 0.3555], ["N", 0.6667, 0.1667, 0.3555], ["N", 0.8333, 0.5, 0.3555], ["N", 0.0, 0.8333, 0.3555], ["N", 1.0, 0.3333, 0.3555], ["H", 0.3333, 1.0, 0.3342], ["H", 0.1667, 0.1667, 0.3342], ["H", 0.3333, 0.5, 0.3342], ["H", 0.5, 0.8333, 0.3342], ["H", 0.6667, 0.6667, 0.3342], ["H", 0.6667, 0.1667, 0.3342], ["H", 0.8333, 0.5, 0.3342], ["H", 0.0, 0.8333, 0.3342], ["H", 1.0, 0.3333, 0.3342], ["Ga", 0.0031, 0.498, 0.9975], ["Ga", 0.165, 0.832, 0.0006], ["Ga", 0.9945, 0.0036, 0.9986], ["Ga", 0.1712, 0.3345, 0.9996], ["Ga", 0.337, 0.6627, 0.9953], ["Ga", 0.3195, 0.1553, 0.0009], ["Ga", 0.5078, 0.4947, 1.0], ["Ga", 0.6614, 0.8254, 0.0031], ["Ga", 0.4965, 0.9933, 0.0002], ["Ga", 0.6532, 0.3217, 0.0028], ["Ga", 0.8369, 0.6713, 0.0], ["Ga", 0.8348, 0.1726, 0.0017], ["N", 0.1698, 0.6648, 0.0117], ["N", 0.3313, 0.9954, 0.0142], ["N", 0.1587, 0.1634, 0.0142], ["N", 0.341, 0.502, 0.0116], ["N", 0.4956, 0.8274, 0.0134], ["N", 0.4887, 0.323, 0.0147], ["N", 0.6692, 0.6644, 0.0154], ["N", 0.8285, 0.9983, 0.0125], ["N", 0.6622, 0.1617, 0.0144], ["N", 0.8301, 0.4958, 0.011], ["N", 0.0025, 0.8397, 0.0137], ["N", 0.0072, 0.3378, 0.014], ["Ga", 0.1679, 0.6661, 0.0531], ["Ga", 0.3331, 0.9994, 0.0544], ["Ga", 0.1653, 0.1663, 0.0544], ["Ga", 0.3347, 0.5013, 0.0531], ["Ga", 0.4979, 0.8319, 0.0541], ["Ga", 0.4978, 0.3323, 0.0549], ["Ga", 0.667, 0.6659, 0.0551], ["Ga", 0.8337, 0.9999, 0.0541], ["Ga", 0.6656, 0.1654, 0.0548], ["Ga", 0.834, 0.5001, 0.0534], ["Ga", 0.0009, 0.8351, 0.0542], ["Ga", 0.0022, 0.3352, 0.0542], ["N", 0.0, 0.5, 0.0676], ["N", 0.1667, 0.8333, 0.0676], ["N", 0.0, 0.0, 0.0676], ["N", 0.1667, 0.3333, 0.0676], ["N", 0.3333, 0.6667, 0.0676], ["N", 0.3333, 0.1667, 0.0676], ["N", 0.5, 0.5, 0.0676], ["N", 0.6667, 0.8333, 0.0676], ["N", 0.5, 0.0, 0.0676], ["N", 0.6667, 0.3333, 0.0676], ["N", 0.8333, 0.6667, 0.0676], ["N", 0.8333, 0.1667, 0.0676], ["Ga", 0.0, 0.5, 0.1084], ["Ga", 0.1667, 0.8333, 0.1084], ["Ga", 0.0, 0.0, 0.1084], ["Ga", 0.1667, 0.3333, 0.1084], ["Ga", 0.3333, 0.6667, 0.1084], ["Ga", 0.3333, 0.1667, 0.1084], ["Ga", 0.5, 0.5, 0.1084], ["Ga", 0.6667, 0.8333, 0.1084], ["Ga", 0.5, 0.0, 0.1084], ["Ga", 0.6667, 0.3333, 0.1084], ["Ga", 0.8333, 0.6667, 0.1084], ["Ga", 0.8333, 0.1667, 0.1084], ["N", 0.1667, 0.6667, 0.1218], ["N", 0.3333, 1.0, 0.1218], ["N", 0.1667, 0.1667, 0.1218], ["N", 0.3333, 0.5, 0.1218], ["N", 0.5, 0.8333, 0.1218], ["N", 0.5, 0.3333, 0.1218], ["N", 0.6667, 0.6667, 0.1218], ["N", 0.8333, 1.0, 0.1218], ["N", 0.6667, 0.1667, 0.1218], ["N", 0.8333, 0.5, 0.1218], ["N", 0.0, 0.8333, 0.1218], ["N", 1.0, 0.3333, 0.1218], ["Ga", 0.1667, 0.6667, 0.1627], ["Ga", 0.3333, 1.0, 0.1627], ["Ga", 0.1667, 0.1667, 0.1627], ["Ga", 0.3333, 0.5, 0.1627], ["Ga", 0.5, 0.8333, 0.1627], ["Ga", 0.5, 0.3333, 0.1627], ["Ga", 0.6667, 0.6667, 0.1627], ["Ga", 0.8333, 1.0, 0.1627], ["Ga", 0.6667, 0.1667, 0.1627], ["Ga", 0.8333, 0.5, 0.1627], ["Ga", 0.0, 0.8333, 0.1627], ["Ga", 1.0, 0.3333, 0.1627], ["N", 0.0, 0.5, 0.176], ["N", 0.1667, 0.8333, 0.176], ["N", 0.0, 0.0, 0.176], ["N", 0.1667, 0.3333, 0.176], ["N", 0.3333, 0.6667, 0.176], ["N", 0.3333, 0.1667, 0.176], ["N", 0.5, 0.5, 0.176], ["N", 0.6667, 0.8333, 0.176], ["N", 0.5, 0.0, 0.176], ["N", 0.6667, 0.3333, 0.176], ["N", 0.8333, 0.6667, 0.176], ["N", 0.8333, 0.1667, 0.176], ["Ga", 0.0, 0.5, 0.2169], ["Ga", 0.1667, 0.8333, 0.2169], ["Ga", 0.0, 0.0, 0.2169], ["Ga", 0.1667, 0.3333, 0.2169], ["Ga", 0.3333, 0.6667, 0.2169], ["Ga", 0.3333, 0.1667, 0.2169], ["Ga", 0.5, 0.5, 0.2169], ["Ga", 0.6667, 0.8333, 0.2169], ["Ga", 0.5, 0.0, 0.2169], ["Ga", 0.6667, 0.3333, 0.2169], ["Ga", 0.8333, 0.6667, 0.2169], ["Ga", 0.8333, 0.1667, 0.2169], ["N", 0.1667, 0.6667, 0.2303], ["N", 0.3333, 1.0, 0.2303], ["N", 0.1667, 0.1667, 0.2303], ["N", 0.3333, 0.5, 0.2303], ["N", 0.5, 0.8333, 0.2303], ["N", 0.5, 0.3333, 0.2303], ["N", 0.6667, 0.6667, 0.2303], ["N", 0.8333, 1.0, 0.2303], ["N", 0.6667, 0.1667, 0.2303], ["N", 0.8333, 0.5, 0.2303], ["N", 0.0, 0.8333, 0.2303], ["N", 1.0, 0.3333, 0.2303], ["H", 0.3333, 1.0, 0.2515], ["H", 0.1667, 0.1667, 0.2515], ["H", 0.3333, 0.5, 0.2515], ["H", 0.5, 0.8333, 0.2515], ["H", 0.6667, 0.6667, 0.2515], ["H", 0.6667, 0.1667, 0.2515], ["H", 0.8333, 0.5, 0.2515], ["H", 0.0, 0.8333, 0.2515], ["H", 1.0, 0.3333, 0.2515], ["O", 0.4346, 0.3817, 0.6677], ["Si", 0.8026, 0.2343, 0.884], ["Si", 0.8415, 0.3129, 0.6375], ["O", 0.0906, 0.565, 0.6901], ["N", 0.0015, 0.0577, 0.9501], ["O", 0.0007, 0.3381, 0.7176], ["O", 0.2908, 0.4958, 0.6669], ["O", 0.0937, 0.6121, 0.812], ["O", 0.6415, 0.5342, 0.7065], ["O", 0.3004, 0.7274, 0.863], ["O", 0.579, 0.3534, 0.7429], ["N", 0.401, 0.2214, 0.8723], ["O", 0.8603, 0.3786, 0.8657], ["O", 0.6174, 0.4073, 0.8031], ["O", 0.9279, 0.8145, 0.9083], ["N", 0.4704, 0.7897, 0.9042], ["Ti", 0.7538, 0.9969, 0.836], ["N", 0.8945, 0.2559, 0.9148], ["O", 0.7649, 0.1081, 0.8091], ["Si", 0.0339, 0.6931, 0.8293], ["Ti", 0.0089, 0.8679, 0.9423], ["N", 0.2273, 0.8593, 0.6254], ["O", 0.1155, 0.1132, 0.8198], ["Si", 0.8674, 0.5272, 0.8645], ["O", 0.6446, 0.2024, 0.8909], ["Si", 0.4763, 0.1302, 0.8854], ["Ti", 0.517, 0.0725, 0.6975], ["O", 0.3658, 0.3806, 0.7222], ["O", 0.8128, 0.1149, 0.8665], ["O", 0.9789, 0.6395, 0.6383], ["O", 0.2676, 0.7855, 0.7204], ["Si", 0.0106, 0.949, 0.8129], ["O", 0.2683, 0.883, 0.7712], ["Si", 0.3761, 0.0125, 0.6376], ["O", 0.077, 0.8523, 0.8231], ["O", 0.5808, 0.1439, 0.7823], ["Si", 0.2594, 0.6699, 0.6991], ["Si", 0.4324, 0.3529, 0.7501], ["O", 0.1761, 0.5663, 0.9058], ["N", 0.3108, 0.1992, 0.7645], ["Si", 0.6461, 0.9967, 0.6412], ["O", 0.2713, 0.6112, 0.621], ["O", 0.4087, 0.0783, 0.9167], ["N", 0.837, 0.6452, 0.7773], ["Si", 0.4588, 0.8507, 0.8705], ["N", 0.8437, 0.3836, 0.7899], ["Ti", 0.3126, 0.1902, 0.8328], ["N", 0.5918, 0.2677, 0.6894], ["Si", 0.779, 0.6897, 0.8958], ["O", 0.7851, 0.7048, 0.626], ["O", 0.7027, 0.312, 0.6251], ["O", 0.5767, 0.8699, 0.8484], ["Si", 0.7826, 0.4969, 0.7958], ["N", 0.2698, 0.0988, 0.962], ["O", 0.7868, 0.5476, 0.8909], ["O", 0.7235, 0.9761, 0.931], ["N", 0.8534, 0.7519, 0.9629], ["Si", 0.1758, 0.7704, 0.7477], ["O", 0.4736, 0.4838, 0.7716], ["Si", 0.3203, 0.4972, 0.6345], ["O", 0.3793, 0.4638, 0.8963], ["N", 0.8475, 0.2084, 0.9643], ["Si", 0.8692, 0.1158, 0.9383], ["O", 0.0054, 0.9582, 0.7788], ["Ti", 0.3546, 0.597, 0.9148], ["Si", 0.8424, 0.6326, 0.6504], ["O", 0.2325, 0.2133, 0.9148], ["O", 0.1733, 0.7799, 0.9113], ["O", 0.8729, 0.3363, 0.6702], ["Si", 0.9465, 0.4212, 0.699], ["O", 0.3772, 0.0233, 0.6713], ["O", 0.6067, 0.6273, 0.8182], ["Si", 0.7453, 0.1994, 0.7818], ["O", 0.9806, 0.4209, 0.6209], ["O", 0.7258, 0.7156, 0.867], ["N", 0.8002, 0.1605, 0.7529], ["N", 0.3974, 0.1694, 0.6263], ["Si", 0.6829, 0.6747, 0.9525], ["O", 0.6128, 0.7653, 0.9651], ["Si", 0.612, 0.3845, 0.945], ["Ti", 0.4204, 0.5006, 0.6938], ["Ti", 0.1316, 0.1716, 0.7723], ["O", 0.2151, 0.3229, 0.9629], ["N", 0.847, 0.8828, 0.8262], ["O", 0.6274, 0.6989, 0.6737], ["Ti", 0.9035, 0.7926, 0.7545], ["O", 0.7011, 0.4902, 0.6545], ["O", 0.4612, 0.0615, 0.7311], ["Si", 0.883, 0.3497, 0.9434], ["N", 0.8404, 0.5947, 0.8318], ["Si", 0.1725, 0.6876, 0.8845], ["O", 0.3639, 0.6194, 0.7106], ["O", 0.0382, 0.1381, 0.7395], ["Si", 0.1839, 0.1807, 0.947], ["N", 0.6029, 0.5079, 0.9651], ["O", 0.6372, 0.0175, 0.6739], ["O", 0.4405, 0.9868, 0.8699], ["Si", 0.5145, 0.4735, 0.8036], ["O", 0.7859, 0.7895, 0.7249], ["N", 0.5116, 0.9952, 0.6243], ["Ti", 0.0453, 0.4749, 0.7837], ["O", 0.875, 0.7263, 0.6785], ["N", 0.0203, 0.4996, 0.9574], ["O", 0.5436, 0.2389, 0.9639], ["Si", 0.7553, 0.7081, 0.8336], ["Si", 0.9675, 0.2375, 0.745], ["O", 0.1238, 0.8006, 0.9621], ["O", 0.2223, 0.3476, 0.6202], ["Si", 0.6636, 0.3967, 0.7134], ["Si", 0.3806, 0.3155, 0.8983], ["O", 0.8325, 0.4533, 0.7144], ["Ti", 0.5344, 0.3097, 0.6551], ["O", 0.8029, 0.1488, 0.6273], ["N", 0.0374, 0.6546, 0.8643], ["N", 0.4934, 0.5708, 0.6236], ["Ti", 0.1652, 0.6691, 0.9428], ["O", 0.6629, 0.6667, 0.9191], ["O", 0.3058, 0.7523, 0.669], ["N", 0.0793, 0.3256, 0.7746], ["O", 0.5169, 0.3566, 0.9183], ["N", 0.4636, 0.9706, 0.9609], ["Si", 0.4118, 0.0851, 0.9497], ["Si", 0.6356, 0.7083, 0.6388], ["Ti", 0.533, 0.8653, 0.9407], ["O", 0.3802, 0.3758, 0.8222], ["N", 0.6717, 0.8665, 0.6272], ["O", 0.0499, 0.7969, 0.7378], ["O", 0.7651, 0.401, 0.94], ["N", 0.3654, 0.0961, 0.8133], ["Ti", 0.3961, 0.0743, 0.7751], ["Si", 0.7414, 0.6981, 0.6974], ["O", 0.1063, 0.6044, 0.7563], ["Ti", 0.1738, 0.6915, 0.6429], ["N", 0.3399, 0.6672, 0.9532]]}, "definitions": "The barrier for holes is the channel's valence edge less the insulator's, and that for electrons is the insulator's conduction edge less the channel's. By our own rule, the glass's valence edge passes over one filled level for every 20 anions, which in oxides usually puts it 0.2 to 0.7 eV under the highest, and with nitrogen can put it further. Its conduction edge passes over up to as many empty levels that are spread over fewer than ten atoms.", "run_times": ["r²SCAN and HSE06 on the channel's crystal (4 atoms): 11 s on 16 vCPUs (Intel Xeon).", "melt, quench and vibrations of the glass with PET-MAD, 6 runs (118 atoms): 959 to 1,704 s each on 4 vCPUs (Intel Xeon).", "r²SCAN relaxation of the glass in the DFT code, 6 runs (118 atoms): 251 to 644 s each on 16 vCPUs (Intel Xeon).", "levels of the glass in the DFT code, once with HSE06 and twice with dielectric-dependent PBE0, 6 runs (118 atoms): 392 to 620 s each on 16 vCPUs (Intel Xeon).", "melt and quench of the insulator on the channel with PET-MAD, 10 runs (302 atoms): 765 to 1,683 s each on 16 vCPUs (AMD EPYC, Intel Xeon).", "r²SCAN relaxation of the stack in the DFT code, 10 runs (392 atoms): 387 to 962 s each on 16 vCPUs (Intel Xeon)."]}